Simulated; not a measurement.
{"formula": "Ba3Zn5In2O11", "space_group": "F-43m", "property": "surface energy and band edges", "of": {"face": "(1 1 0)", "termination": "ZnO2 (out of Zn3InO6), with 2 Ba at 1.22 Å, O at 1.44 Å, Zn2InO4 (out of Zn3InO6) at 1.59 Å and Ba2Zn4In2O8 at 3.17 Å beneath it as cut"}, "method": {"name": "r²SCAN on a slab, with HSE06 for the band edges that are marked so", "program": "dft", "known_error": "In our tests on ten faces, ionisation energies were on average 0.4 eV off in HSE06 and 0.8 in r²SCAN, and up to 1.1 and 1.7 too low (MgO), and seven faces' affinities 0.3 and 0.4 eV off on average, and up to 0.9 and 1.2; the surface energy is untested."}, "notes": ["The band edges are the crystal's own, and leave out the face's states in the gap.", "The cut isn't flat, but goes round some atoms.", "The cut breaks 19.0 Ba–O (2.80 to 3.22 Å), 6.3 In–O (2.17 Å) and 1.6 Zn–O (1.92 Å) bonds per nm², for the two new faces together.", "The slab is bare and stoichiometric. A learned potential (PET-OMat) chose its cut and starting positions, from which r²SCAN relaxed it, with its middle held. A reconstruction may have been missed.", "The remaining notes are on the crystal's structure and ground state.", "The gap of an oxide of Zn, Cd, In or tetravalent Sn in r²SCAN is often half the real one."], "caution": "Some of these results are doubtful; see the notes after them.", "values": {"surface_energy_J_per_m2": 1.36, "ionisation_energy_eV": 5.35, "electron_affinity_eV": 3.06, "ionisation_energy_hse06_eV": 6.1, "electron_affinity_hse06_eV": 2.7, "gap_at_face_eV": 1.1, "filled_surface_states_above_valence_top_eV": 0.92, "empty_surface_states_below_conduction_bottom_eV": 0.28, "tensile_surface_stress_averaged_over_directions_N_per_m": -0.1, "outer_atoms_move_out_from_slab_middle_A": {"Zn": 0.27, "O": 0.08}}, "structure": {"cell": {"a": 13.357}, "sites": [["Ba", "24f", 0.2061, 0, 0], ["Zn", "16e", 0.4169, 0.4169, 0.4169], ["Zn", "24g", 0.0818, 0.25, 0.25], ["In", "16e", 0.6651, 0.6651, 0.6651], ["O", "4a", 0, 0, 0], ["O", "4b", 0.5, 0.5, 0.5], ["O", "16e", 0.1584, 0.1584, 0.1584], ["O", "16e", 0.8315, 0.8315, 0.8315], ["O", "48h", 0.1656, 0.1656, 0.5024]], "relaxed_in": "r²SCAN", "starting_structure": "a measured one from the Crystallography Open Database", "slab": {"atoms": 210, "thickness_A": 23.6, "surface_cell": {"a": 9.44, "b": 13.36, "gamma": 90.0}}}, "ground_state": {"method": "r²SCAN", "program": "dft", "energy_above_hull_meV_per_atom": 0, "magnetic_order": "none"}, "notes_on_the_results": {"notes": ["Another cut of this face, which the learned potential puts about as low or lower, wasn't calculated to the end or failed a check."]}, "run_times": {"this_property": ["The learned potential PET-OMat, first guess at the structure, which DFT may not use (42 atoms): 16 s on 4 vCPUs (Intel Xeon).", "The learned potential PET-OMat, screening and relaxations of candidate slabs, 5 runs: from 2.6 min (at most 128 atoms, 1 face) to 7.8 min (at most 200 atoms, 4 faces) on 16 vCPUs (AMD EPYC), summing to 22 min.", "r²SCAN single point, 19 runs: from 30 s (84 atoms, 4 k-points, cell with vacuum) to 15 min (210 atoms, 30 k-points, cell with vacuum) on 16 vCPUs, summing to 75 min.", "r²SCAN single point, 4 runs (42 atoms): from 63 s to 75 s (both of those: 36 k-points) on 4 vCPUs (AMD EPYC), summing to 4.4 min.", "r²SCAN single point (210 atoms, 36 k-points, cell with vacuum): 14 min on 32 vCPUs (AMD EPYC).", "r²SCAN relaxation in a fixed cell, 4 runs (4 k-points, cell with vacuum): from 89 s (84 atoms, 8 steps) to 3.0 min (210 atoms, 7 steps) on 16 vCPUs (AMD EPYC), summing to 8.2 min.", "r²SCAN single point with band energies, 2 runs (cell with vacuum): 4.0 min (126 atoms, 9 k-points, bands at 14 k-points) and 8.3 min (210 atoms, 6 k-points, bands at 12 k-points) on 16 vCPUs (AMD EPYC).", "r²SCAN single point with band energies (42 atoms, 16 k-points, bands at 1 k-point): 19 s on 4 vCPUs (AMD EPYC).", "HSE06 single point with band energies (42 atoms, 16 k-points, bands at 1 k-point): 55 s on 16 vCPUs (AMD EPYC).", "HSE06 single point, 2 runs (cell with vacuum): 3.1 min (84 atoms, 4 k-points) and 3.2 min (126 atoms, 2 k-points) on 16 vCPUs (AMD EPYC).", "Together these used 41 vCPU-hours.", "These runs were for 7 cuts of its faces together."]}}